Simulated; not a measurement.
{"formula": "Sc4Fe3Ga16", "space_group": "P4/mmm", "property": "electric field gradients and quadrupole couplings", "method": {"name": "r²SCAN", "program": "dft", "known_error": "In our tests on 74 crystals, none a known magnet or with a U, 83 quadrupole couplings lay typically 10% from the measured ones, but small ones can be far off, and in four salts with nearly degenerate d orbitals Fe's Mössbauer splittings were mostly 1.6 to 3 times too large."}, "notes": ["The gradients are for atoms at rest. Vzz is the tensor's principal value of largest size. A coupling is the size of eQVzz/h, for the isotope's tabulated quadrupole moment Q (Stone, IAEA, INDC(NDS)-0833, 2021). A site's number counts its element's sites in the structure's order.", "The remaining notes are on the crystal's structure and ground state.", "r²SCAN puts the magnetic metals Cr, Fe and Co too low in energy beside many of their compounds, so one that has been made can seem unstable, most of all where that element is among its competing phases.", "r²SCAN can give a metal moments that are too large, or that the real one lacks, and can choose the wrong order."], "caution": "Some of these results are doubtful; see the notes after them.", "structure": {"cell": {"a": 5.883, "c": 10.828}, "sites": [["Sc", "4i", 0, 0.5, 0.1902], ["Fe", "1a", 0, 0, 0], ["Fe", "2e", 0, 0.5, 0.5], ["Ga", "2g", 0, 0, 0.218], ["Ga", "2h", 0.5, 0.5, 0.195], ["Ga", "4j", 0.2822, 0.2822, 0], ["Ga", "8r", 0.2507, 0.2507, 0.3784]], "relaxed_in": "r²SCAN", "starting_structure": "a calculated one from the Alexandria database"}, "values": {"sites": {"Sc": {"Vzz_1e21_V_per_m2": 1.04, "asymmetry": 0.59, "isotope": "45Sc", "quadrupole_coupling_size_MHz": 5.56, "highest_NQR_line_MHz": 1.15}, "Fe1": {"Vzz_1e21_V_per_m2": -2.61, "asymmetry": 0.0}, "Fe2": {"Vzz_1e21_V_per_m2": -2.81, "asymmetry": 0.05}, "Ga1": {"Vzz_1e21_V_per_m2": -2.68, "asymmetry": 0.06, "Vzz_axis": "along c (towards a neighbouring Fe)", "isotope": "69Ga", "quadrupole_coupling_size_MHz": 11.1, "highest_NQR_line_MHz": 5.55}, "Ga2": {"Vzz_1e21_V_per_m2": 6.03, "asymmetry": 0.02, "Vzz_axis": "along c", "isotope": "69Ga", "quadrupole_coupling_size_MHz": 24.9, "highest_NQR_line_MHz": 12.5}, "Ga3": {"Vzz_1e21_V_per_m2": 3.77, "asymmetry": 0.06, "Vzz_axis": "along c", "isotope": "69Ga", "quadrupole_coupling_size_MHz": 15.6, "highest_NQR_line_MHz": 7.79}, "Ga4": {"Vzz_1e21_V_per_m2": 11.2, "asymmetry": 0.36, "Vzz_axis": "at 87° to its shortest bond (to Fe)", "isotope": "69Ga", "quadrupole_coupling_size_MHz": 46.3, "highest_NQR_line_MHz": 23.7}}}, "ground_state": {"method": "r²SCAN", "program": "dft", "energy_above_hull_meV_per_atom": 20, "magnetic_order": "antiferromagnetic"}, "notes_on_the_results": {"notes": ["By Löwdin's projections, Ga2's p orbital along the axis of Vzz holds 0.62 electrons, and the two across it 0.79 each on average; Ga3's p orbital along the axis of Vzz holds 0.74 electrons, and the two across it 0.77 each on average; Ga4's p orbital along the axis of Vzz holds 0.57 electrons, and the two across it 0.81 each on average. These counts move charge from anions to cations, so they compare only between sites with like neighbours, and to about 0.03 electron. In our tests such counts followed large changes of a gradient, but not always those of about 10%.", "At Sc, Fe1 and Fe2, a coarser mesh of k-points may change the gradient by up to a quarter, or by 0.04 × 10²¹ V/m² where it is small.", "The gradients are those of the magnetic state, whose order, uneven filling of the orbitals or slight distortion can give a site a gradient or an asymmetry that the structure's symmetry forbids. Where it makes a site's atoms differ, the largest is given. Vzz runs from +0.98 to +1.04 at Sc. An NQR line leaves out the hyperfine field of that order, which would split it."]}, "run_times": {"this_property": ["r²SCAN single point with electric field gradients, 2 runs (46 atoms, spin-polarised): 2.5 min (72 k-points) and 3.2 min (243 k-points) on 16 vCPUs.", "r²SCAN single point (46 atoms, 144 k-points, spin-polarised): 4.3 min on 16 vCPUs (AMD EPYC).", "Together these used 2.7 vCPU-hours."]}}